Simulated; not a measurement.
{"formula": "MgTiCu4Zn2", "space_group": "P4/mmm", "property": "plasma frequency and Fermi velocity", "method": {"name": "r²SCAN", "program": "The DFT code and BoltzTraP2 26.3.1", "known_error": "In our tests on 28 metals, its plasma frequencies missed the measured ones by 13% in the median and were mostly too high, most of all in the magnets Fe and FeSn, at 1.7 and 2.6 times the measured."}, "notes": ["BoltzTraP2 interpolated the bands from 432 irreducible k-points. The sums over the Fermi surface are at 300 K, without spin–orbit coupling. The plasma frequency is Drude's, unscreened. All electrons are taken to have one mean free path λ, which isn't calculated. Correlations that make electrons heavier are left out."], "structure": {"cell": {"a": 4.243, "c": 5.937}, "sites": [["Mg", "1a", 0, 0, 0], ["Ti", "1d", 0.5, 0.5, 0.5], ["Cu", "4i", 0, 0.5, 0.2596], ["Zn", "1b", 0, 0, 0.5], ["Zn", "1c", 0.5, 0.5, 0]], "relaxed_in": "r²SCAN", "starting_structure": "a calculated one from the Open Quantum Materials Database"}, "values": {"plasma_frequency_eV": 4.42, "rms_fermi_velocity_1e5_m_per_s": 4.87, "resistivity_times_mean_free_path_1e-16_ohm_m2": 13.8, "lowest_plasma_frequency_eV": 4.17, "highest_plasma_frequency_eV": 4.53, "resistivity_times_mean_free_path_along_best_axis_1e-16_ohm_m2": 13.4, "resistivity_times_mean_free_path_along_worst_axis_1e-16_ohm_m2": 14.6}, "ground_state": {"method": "r²SCAN", "program": "dft", "energy_above_hull_meV_per_atom": 55, "magnetic_order": "none"}, "notes_on_the_results": {"notes": ["The plasma frequency is 4.53 eV in the ab plane and 4.17 along c, with a root mean square of 4.42. On their own k-mesh, these sums have 0.42 states per eV and atom at the Fermi level.", "The resistivity times λ is 13.4 × 10⁻¹⁶ Ω m² in the ab plane and 14.6 along c, with a harmonic mean of 13.8."]}, "run_times": {"this_property": ["r²SCAN single point with band energies, 2 runs (8 atoms, 392 k-points): 12 s (bands at 75 k-points) and 15 s (bands at 189 k-points) on 4 vCPUs (AMD EPYC).", "r²SCAN single point with band energies, 3 runs (8 atoms, 392 k-points): from 9 s (bands at 320 k-points) to 10 s (bands at 432 k-points) on 16 vCPUs (AMD EPYC), summing to 29 s.", "BoltzTraP2, band interpolation and Boltzmann transport, 3 runs (8 atoms, 6 bands): from 7 s (75 irreducible k-points) to 11 s (432 irreducible k-points) on 4 vCPUs (AMD EPYC), summing to 28 s.", "Together these used 11 vCPU-minutes."]}}